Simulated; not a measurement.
{"formula": "SrY5Zn6", "space_group": "Cmmm", "property": "orbital make-up of the electronic states", "method": {"name": "r²SCAN, with Löwdin's projections of the states", "program": "our DFT code", "known_error": "In our tests on 61 crystals, our DFT code and VASP agreed within 0.05 eV on a centre and 1 point on a share nine times in ten, but another choice of orbitals often changes a share by 10 to 60% of itself, and typically moves a centre by 0.1 eV, or by 0.3 for an early metal's d and 0.7 for a metal's p."}, "notes": ["Our DFT code projects the states on free atoms' orbitals, made orthogonal by Löwdin's method, and our own script averages over energy, so counts and shares are approximate.", "A shell's centre is the mean energy of the middle 80% of its filled states, over all its element's atoms, and its marks are the means around their 10% and 90% points. Its count includes its share of the bonds, so a formally empty shell has one too.", "In our tests against measurement (in arXiv:1505.05245 and arXiv:2007.11150), r²SCAN put the d states of Zn and Cd 1.6 to 3.2 eV too high.", "Energies are from the Fermi level, and states are counted down to −17 eV. A shell may have gaps between its marks, so its centre is a mean and needn't be a level. Weight in a distant band can pull a mark far out, and the centre too.", "Densities of states are of both spins, and are converged to about 5%, except beside narrow peaks and in dips. Those at the Fermi level are averaged over about 0.1 eV, so beside a steep edge they take in its tail.", "The rest of the states lies in shells that aren't named, such as most elements' outer s, or in no orbital, as between the atoms. Most metals' empty p shells aren't projected on, so their neighbours' counts and shares take in part of that weight.", "The empty d shell of Sr is projected on for the shares, and not for the counts.", "The d shells of Sr and Y are wide enough to take in part of the neighbours' states, so their weight in the filled states and at the Fermi level can be too high."], "structure": {"cell": {"a": 5.102, "b": 15.366, "c": 7.195}, "sites": [["Sr", "2a", 0, 0, 0], ["Y", "2d", 0, 0, 0.5], ["Y", "4i", 0, 0.3329, 0], ["Y", "4j", 0, 0.3362, 0.5], ["Zn", "4l", 0, 0.5, 0.2705], ["Zn", "8n", 0, 0.1734, 0.2607]], "relaxed_in": "r²SCAN", "starting_structure": "a guess, made by putting other elements into a known structure and scaling its cell"}, "values": {"filled_shells": {"Y 4d": {"electrons_per_atom": 2.5, "centre_eV": -1.7, "lower_mark_eV": -4.6, "upper_mark_eV": -0.2}, "Zn 3d": {"electrons_per_atom": 9.9, "centre_eV": -7.2, "lower_mark_eV": -7.3, "upper_mark_eV": -7.1}}, "states_at_the_fermi_level_per_eV_per_atom": 0.73, "mean_states_per_eV_per_atom_in_ranges_from_the_fermi_level": {"−1.5 to 0 eV": 0.69, "−0.3 to 0 eV": 0.73, "0 to 0.3 eV": 0.81, "0 to 1.5 eV": 0.63}, "shares_at_the_fermi_level_percent": {"Y 4d": 64, "Sr 4d": 7, "Zn 3d": 1, "the rest": 28}, "states_at_the_fermi_level_per_eV_per_atom_of_its_element": {"Sr 4d": 0.6, "Y 4d": 1.12, "Zn 3d": 0.014}}, "ground_state": {"method": "r²SCAN", "program": "our DFT code", "energy_above_hull_meV_per_atom": 44, "magnetic_order": "none"}, "notes_on_the_results": {"notes": ["Within 1.5 eV of the Fermi level the density of states, per eV and atom and averaged over about 0.1 eV, is highest (1.15) at the upper end of that range. Within 1.5 eV of the Fermi level it is lowest (0.30) at +1.00 eV."]}, "run_times": {"this_property": ["Our DFT code, r²SCAN single point with density of states, 2 runs (12 atoms, 320 k-points, 1,764-point k-mesh for the density of states): 48 to 52 s each on 16 vCPUs (AMD EPYC).", "Of these, the runs added for the analysis of the shells (methods run: r²SCAN) used 14 vCPU-minutes.", "Of these, the runs added for the analysis of the Fermi level (methods run: r²SCAN) used 13 vCPU-minutes.", "A calculation may also rest on runs that weren't added for it."]}}